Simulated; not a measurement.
{"title": "Selective deposition: binding and first reactions of SiMe₃(NMe₂) [(dimethylamino)trimethylsilane] on α-cristobalite SiO₂(101) with 4.9 NH₂ per nm²", "notation": "A star marks what is bound to the surface. Me is methyl and NMe₂ is dimethylamido.", "series": [{"series": "Selective deposition: SiMe₃(NMe₂) [(dimethylamino)trimethylsilane] on each surface", "what_changes": "the surface"}, {"series": "Selective deposition: each inhibitor on α-cristobalite SiO₂(101) with 4.9 NH₂ per nm²", "what_changes": "the inhibitor"}], "method": {"slab": "The slab was cut from the bulk crystal, with two sheets of tetrahedra. Its lowest layers are held at the bulk's places, and their cut bonds are capped with H. Its top was annealed with the learned potential PET-MAD-S 1.6, and r²SCAN+rVV10 then chose among several forms. For this record DFT relaxed all but the 40 held atoms of the slab's 120 (Si₃₂N₈H₂₄O₅₆), in a periodic cell of 12.86 by 12.86 Å at 99° (1.63 nm²) that is 30 Å high.", "dft": "Plane-wave PAW DFT, with a cutoff of 540 eV (around which the plane waves fade out), the Γ point alone, Gaussian smearing of 0.01 eV and a dipole correction. Each gas is one molecule in a box, at the same cutoff. Structures were converged on r²SCAN+rVV10's own forces, to 0.03 eV/Å unless a doubt says otherwise, by our optimiser, in which a learned potential only chooses the next point. Each energy is then a single point with a search for lower electronic states, magnetic ones included. The values in HSE06-D3(BJ), optB88-vdW, rev-vdW-DF2 and ωB97M-V are such single points on r²SCAN+rVV10's structures, and not those methods' own minima or saddles.", "search_for_poses": "Poses of the whole molecule were proposed by the learned potential PET-MAD-S 1.6.0 and another learned potential, from 240 starts and by brief heating. DFT relaxed 6 of the lowest. The bound state is the lowest that stayed whole, of those and of the reactions' own starts, and a lower one may exist.", "search_for_reactions": "The sorts of reaction were chosen by rule, from the molecule's groups and the face's sites. Each was searched with the potential PET-MAD (PET-MAD-S 1.6, learned from r²SCAN without spin), with D3(BJ) added, from many docked starts at a few sites of each kind and from the lowest poses, by climbing from half-made bonds and by driving them. A second search with a learned potential proposed further paths. DFT followed the likeliest paths of the likeliest sorts, going by their tops and by how firmly their products are held. A product is its own path's, and a lower one may lie at another site. A saddle has a negative curvature in DFT, and was followed down on both sides. No barrier was searched for between the gas, the bound state and a path's own start. A lower path, or another reaction altogether, may exist.", "warnings": "The optimiser's points go through the program's interface for dynamics, which can warn of a trajectory's energy whenever the search jumps to an unrelated structure. A real change of electronic state at a given structure shows against its single point, and is then listed as a doubt.", "states": "All of these are r²SCAN+rVV10's, unless a key names another method. An atom's number is its place in the cell, and a bonded neighbour is any atom within about 1.3 times the sum of the covalent radii, which at a saddle can be a mere contact. Energies count from the surface before the step, with any arriving gas far away. An imaginary wavenumber is from DFT's curvature along a direction that the optimiser's model gave, so its size is a lower limit. A slab's gap and edges are those of the whole thin slab at its k-points, surface states and underside included, so they aren't the material's own. Where a molecule has no bound empty level, its LUMO is a state of its box. The dipole is the whole cell's, and is positive where its positive end is on top. Lists of vibrations hold the other atoms still, and so can give a smaller imaginary one. Positions are those of the molecule and the atoms that hold it, with the vacuum along +z."}, "known_errors": ["This method's transition states missed our check against measurements: r²SCAN+rVV10 put 18 of 19, mostly of small molecules on silicon and metals, lower against the gas than experiments do, and was off by 0.38 eV on average (76% of their mean size, or 3.7 decades in a rate at 250 °C), and rev-vdW-DF2 by 0.30 eV (59%). A second check judged r²SCAN+rVV10's mean errors by pass marks that we fixed beforehand. Its measurements are mostly of small molecules, and its desorptions mostly of weakly bound ones, near 200 K. The 55 free-energy barriers to desorption from metals were 22% off, mostly too high, which passes, but is no better than guessing one value for all (rev-vdW-DF2 was 30% off, mostly too low, and misses). Without Au and Ag r²SCAN+rVV10's error is 32%, which would miss. The 31 on bare oxides and graphite were 18% off, which passes (rev-vdW-DF2 was 29% off, and misses). The 20 prefactors of desorption were 1.5 decades off, mostly too high, which only just passes, but is no better than guessing one value for all. The 16 free-energy barriers to a first reaction on metals were 26% off, mostly too low, which misses (rev-vdW-DF2 was 26% off, mostly too low, and misses). The 14 free-energy barriers to a layer's decomposition on metals were 51% off, mostly too high, which misses, and is no better than guessing one value for all (rev-vdW-DF2 was 50% off, and misses). The worst was four times too high, in a perfect layer that left its fragments no free site, and 3 more layers gave no value. The 10 chances that a precursor reacts at a collision were 4.2 decades off, too high in 8, which misses, and is no better than guessing one value for all (rev-vdW-DF2 was 4.0 decades off, too high in 8, and misses). About half of those references are our estimates from the dose that saturates a face, whereas the calculation is for its best site. The 12 chances that H₂ or CH₄ reacts at a collision with a metal were 1.6 decades off, too high in 12, which passes (rev-vdW-DF2 was 1.0 decades off, too high in 10, and passes). The 43 full layers' densities were 27% off, which misses. On metals the outcome was right for 42 of 43 molecules that react on heating, and 18 of 27 that leave whole, which misses. Another 5 of its slowest cases hadn't ended. No rate was checked for a precursor of Mo, Ru or Hf, on a native oxide, or for any precursor on a layer.", "In r²SCAN+rVV10, 39 bound states moved by 0.02 eV on average (1% of the binding), and by 0.2 eV at most. The tops of 34 fastest reactions moved by 0.11 eV (11% of the barrier): four were lower by 0.1 to 0.5 eV, and three were higher, the worst by 0.8 and 1.2 eV. Once a slower reaction's top fell by 0.5 eV, which made it the fastest. Both searches share their potentials and their rules for sites, so they can miss the same path.", "Outside the rates, energies are electronic ones, extrapolated to no smearing, with no zero-point, thermal or entropy terms and no spin–orbit coupling. They hold for this slab and coverage, and the slab's size wasn't varied for this case.", "The face is one ideal slab, without steps, defects or impurities other than any that its description names, and it carries one such molecule in each cell.", "These are calculated steps on ideal slabs, and no forecast of whether or where a film grows, even where the methods agree. A rule that we built on such steps called 22 of 50 published cases of selective deposition rightly (44%), where always saying “no selectivity” gets 25.", "The aminated cristobalite slab isn't in its lowest form. The values here count from the slab as it was prepared, unless they say otherwise. We didn't test whether a state has taken a lower form."], "doubts": ["Some of these results are doubtful; see the notes after them."], "binding": {"value": {"quantity": "adsorption energy, which is negative where it binds. With its sign turned it's the barrier to desorption, if none lies in the way of adsorption", "eV": {"r²SCAN+rVV10": -0.66, "HSE06-D3(BJ)": -0.72, "optB88-vdW": -0.82, "rev-vdW-DF2": -0.61, "ωB97M-V": -0.68}, "agreement": "The slab's 5 methods with dispersion agree on the sign, and span 0.21 eV, or 32% of r²SCAN+rVV10's value."}, "relaxed_poses_above_the_lowest_in_r²SCAN+rVV10_eV": "0.00, 0.01, 0.01, 0.03, 0.11, 0.21. These are the relaxations' own energies, before any search for a lower magnetic state.", "held_by": "1 hydrogen bond between its N and the face's H", "shortest_distances_Å": {"its N to the face's H": 2.05}, "states": {"the surface alone": {"bonded_neighbours_Å": {"H106": "N98 1.01"}, "bader_charges_e": {"H106": 0.38}, "gap_eV": {"r²SCAN+rVV10": 5.43, "HSE06-D3(BJ)": 6.09}, "band_edges_from_the_vacuum_eV": {"r²SCAN+rVV10": {"highest_filled": -5.94, "lowest_empty": -0.5}, "HSE06-D3(BJ)": {"highest_filled": -6.7, "lowest_empty": -0.61}}, "dipole_e_Å": 1.29}, "the free molecule": {"bonded_neighbours_Å": {"Si121": "N135 1.73, C122 1.87, C126 1.87, C130 1.88", "N135": "C134 1.45, C136 1.45, Si121 1.73"}, "bader_charges_e": {"Si121": 3.02, "N135": -1.51}, "homo_lumo_gap_eV": {"r²SCAN+rVV10": 4.76, "HSE06-D3(BJ)": 5.12}}, "the bound molecule": {"bonded_neighbours_Å": {"H106": "N98 1.02", "Si121": "N135 1.74, C130 1.87, C122 1.87, C126 1.88", "N135": "C136 1.45, C134 1.46, Si121 1.74"}, "bader_charges_e": {"H106": 0.42, "Si121": 3.01, "N135": -1.51, "sum over the atoms from the gas": 0.02}, "gap_eV": {"r²SCAN+rVV10": 4.41, "HSE06-D3(BJ)": 4.94}, "dipole_e_Å": 1.28}}, "vibrations": {"method": "r²SCAN+rVV10, harmonic, with imaginary wavenumbers written as negative", "moving_atoms": "C5H16NSi", "zero_point_energy_less_the_reactants_eV": 0.03, "wavenumbers_per_cm": [3217, 3115, 3100, 3098, 3094, 3092, 3090, 3089, 3084, 3039, 3015, 3010, 3010, 3001, 2917, 2914, 1518, 1499, 1482, 1473, 1470, 1460, 1455, 1452, 1448, 1445, 1442, 1432, 1296, 1274, 1270, 1263, 1256, 1181, 1166, 1115, 1082, 994, 867, 856, 850, 772, 763, 742, 689, 680, 671, 668, 583, 378, 337, 331, 249, 243, 229, 212, 198, 194, 167, 165, 139, 120, 80, 65, 53, 45, 42, 27, 17]}, "positions_Å": "N98 1.46 11.30 13.93; H106 0.97 10.82 14.69; Si121 1.23 9.61 17.22; C122 1.84 11.32 17.67; H123 1.12 11.89 18.26; H124 2.75 11.25 18.26; H125 2.07 11.90 16.77; C126 0.73 8.70 18.79; H127 -0.07 9.24 19.31; H128 1.57 8.60 19.48; H129 0.36 7.70 18.56; C130 2.58 8.66 16.35; H131 3.50 8.69 16.95; H132 2.80 9.10 15.38; H133 2.33 7.61 16.19; C134 -0.55 8.61 15.37; N135 -0.09 9.78 16.10; C136 -1.18 10.71 16.37; H137 0.30 7.98 15.09; H138 -1.04 8.91 14.44; H139 -1.26 8.00 15.94; H140 -0.81 11.60 16.87; H141 -1.97 10.26 17.00; H142 -1.64 11.01 15.42"}, "reactions": [{"sort": "exchange of its NMe₂ with the face's N–H", "equation": "N–H* + SiMe₃(NMe₂) → N–SiMe₃* + HNMe₂", "reacting_bonds": {"where_the_path's_search_began": "at an NH₂ bonded to one Si, with that group's own hydrogen", "bonds_to_form": ["H117–N135", "Si121–N109"], "bonds_to_break": ["N109–H117"], "bonds_free_to_break_or_stay": ["Si121–N135"]}, "outcome": "One saddle was found on the path.", "values": [{"quantity": "barrier, from the bound molecule to the highest saddle", "eV": {"r²SCAN+rVV10": 1.32, "HSE06-D3(BJ)": 1.35, "optB88-vdW": 1.31, "rev-vdW-DF2": 1.28, "ωB97M-V": 1.37}, "agreement": "The slab's 5 methods with dispersion span 0.09 eV, or 7% of r²SCAN+rVV10's value."}, {"quantity": "energy of the highest saddle, from the reactants apart", "eV": {"r²SCAN+rVV10": 0.66, "HSE06-D3(BJ)": 0.64, "optB88-vdW": 0.49, "rev-vdW-DF2": 0.67, "ωB97M-V": 0.69}, "agreement": "The slab's 5 methods with dispersion agree on the sign, and span 0.20 eV, or 30% of r²SCAN+rVV10's value."}, {"quantity": "reaction energy with all the products on the surface, from the reactants apart", "eV": {"r²SCAN+rVV10": -0.84, "HSE06-D3(BJ)": -0.95, "optB88-vdW": -1.0, "rev-vdW-DF2": -0.73, "ωB97M-V": -0.89}, "agreement": "The slab's 5 methods with dispersion agree on the sign, and span 0.27 eV, or 32% of r²SCAN+rVV10's value."}, {"quantity": "reaction energy with the by-product in the gas, from the reactants apart", "eV": {"r²SCAN+rVV10": -0.42, "HSE06-D3(BJ)": -0.53, "optB88-vdW": -0.5, "rev-vdW-DF2": -0.39, "ωB97M-V": -0.45}, "agreement": "The slab's 5 methods with dispersion agree on the sign, and span 0.14 eV, or 33% of r²SCAN+rVV10's value."}, {"quantity": "desorption energy of the by-product, which includes the surface's relaxation afterwards, with no barrier searched for", "eV": {"r²SCAN+rVV10": 0.42, "HSE06-D3(BJ)": 0.42, "optB88-vdW": 0.5, "rev-vdW-DF2": 0.34, "ωB97M-V": 0.43}, "agreement": "The slab's 5 methods with dispersion agree on the sign, and span 0.16 eV, or 38% of r²SCAN+rVV10's value."}], "states": [{"state": "the path's start", "is": "a minimum", "energy_eV": -0.64, "lengths_Å": {"H117–N135": 2.06, "Si121–N109": 3.89, "N109–H117": 1.02, "Si121–N135": 1.74}, "bonded_neighbours_Å": {"N109": "H113 1.01, H117 1.02, Si81 1.70", "H117": "N109 1.02", "Si121": "N135 1.74, C126 1.87, C130 1.87, C122 1.88", "N135": "C136 1.45, C134 1.45, Si121 1.74"}, "bader_charges_e": {"N109": -1.65, "H117": 0.43, "Si121": 3.01, "N135": -1.52, "sum over the atoms from the gas": 0.03}, "gap_eV": {"r²SCAN+rVV10": 4.44, "HSE06-D3(BJ)": 4.96}, "dipole_e_Å": 1.3}, {"state": "the saddle", "is": "a saddle", "energy_eV": 0.66, "lengths_Å": {"H117–N135": 1.1, "Si121–N109": 2.43, "N109–H117": 1.58, "Si121–N135": 1.89}, "angles_deg": {"N109–H117–N135": 137, "Si121–N135–H117": 90, "H117–N109–Si121": 62, "N135–Si121–N109": 69}, "imaginary_wavenumber_per_cm": 177, "bonded_neighbours_Å": {"N109": "H113 1.02, Si81 1.67", "H117": "N135 1.10", "Si121": "C126 1.87, C130 1.87, C122 1.91, N135 1.89", "N135": "H117 1.10, C136 1.47, C134 1.48, Si121 1.89"}, "bader_charges_e": {"N109": -1.82, "H117": 0.51, "Si121": 2.95, "N135": -1.38}, "gap_eV": {"r²SCAN+rVV10": 4.13, "HSE06-D3(BJ)": 4.63}, "dipole_e_Å": 1.32}, {"state": "the path's end", "is": "a minimum", "energy_eV": -0.84, "lengths_Å": {"H117–N135": 1.02, "Si121–N109": 1.74, "N109–H117": 5.58, "Si121–N135": 5.62}, "bonded_neighbours_Å": {"N109": "H113 1.02, Si81 1.70, Si121 1.74", "H117": "N135 1.02", "Si121": "N109 1.74, C122 1.86, C130 1.87, C126 1.88", "N135": "H117 1.02, C134 1.45, C136 1.45"}, "bader_charges_e": {"N109": -2.02, "H117": 0.37, "Si121": 3.02, "N135": -1.04}, "gap_eV": {"r²SCAN+rVV10": 4.09, "HSE06-D3(BJ)": 4.78}, "dipole_e_Å": 0.8}, {"state": "the surface after the step", "is": "a minimum", "lengths_Å": {"Si121–N109": 1.74}, "bonded_neighbours_Å": {"N109": "H113 1.02, Si81 1.70, Si121 1.74", "Si121": "N109 1.74, C122 1.87, C130 1.87, C126 1.87"}, "bader_charges_e": {"N109": -2.02, "Si121": 3.02}, "gap_eV": {"r²SCAN+rVV10": 5.22, "HSE06-D3(BJ)": 5.78}, "band_edges_from_the_vacuum_eV": {"r²SCAN+rVV10": {"highest_filled": -5.86, "lowest_empty": -0.64}, "HSE06-D3(BJ)": {"highest_filled": -6.53, "lowest_empty": -0.75}}, "dipole_e_Å": 1.14}, {"state": "the leaving gas", "is": "a molecule of C₂H₇N", "lengths_Å": {"H117–N135": 1.01}, "bonded_neighbours_Å": {"H117": "N135 1.01", "N135": "H117 1.01, C134 1.45, C136 1.45"}, "bader_charges_e": {"H117": 0.34, "N135": -1.03}, "homo_lumo_gap_eV": {"r²SCAN+rVV10": 5.16, "HSE06-D3(BJ)": 5.61}}], "vibrations_at_its_top": {"method": "r²SCAN+rVV10, harmonic, with imaginary wavenumbers written as negative", "moving_atoms": "C5H17N2Si", "zero_point_energy_less_the_reactants_eV": 0.05, "wavenumbers_per_cm": [3481, 3135, 3118, 3116, 3109, 3106, 3094, 3093, 3088, 3082, 3072, 3026, 3015, 3014, 3007, 3000, 2300, 1602, 1512, 1500, 1494, 1481, 1465, 1461, 1457, 1454, 1450, 1448, 1438, 1422, 1275, 1268, 1266, 1262, 1193, 1143, 1093, 1060, 1044, 978, 909, 867, 860, 820, 806, 773, 728, 709, 690, 652, 629, 619, 540, 442, 366, 342, 325, 298, 283, 255, 250, 226, 213, 203, 197, 176, 162, 145, 121, 98, 86, 48, 42, 32, -188]}, "positions_Å": {"the saddle": "Si81 5.11 12.22 12.85; N109 4.94 11.58 14.39; H113 4.00 11.20 14.51; H117 6.20 11.08 15.18; Si121 5.48 12.70 16.48; C122 6.24 13.22 18.15; H123 7.25 13.64 18.06; H124 5.61 14.00 18.59; H125 6.29 12.41 18.89; C126 5.47 14.33 15.57; H127 5.33 15.14 16.30; H128 4.69 14.38 14.81; H129 6.43 14.50 15.06; C130 3.85 11.95 17.00; H131 3.87 10.86 16.94; H132 3.06 12.28 16.31; H133 3.58 12.23 18.02; C134 8.07 12.00 15.52; N135 6.81 11.42 16.03; C136 7.06 10.37 17.02; H137 7.86 12.61 14.65; H138 8.74 11.18 15.21; H139 8.55 12.59 16.30; H140 6.11 9.96 17.37; H141 7.60 10.78 17.88; H142 7.66 9.59 16.56", "the surface after the step": "Si81 5.10 12.29 12.80; N109 4.86 11.64 14.35; H113 3.88 11.39 14.49; Si121 5.70 12.12 15.79; C122 7.51 11.69 15.63; H123 7.95 12.17 14.76; H124 8.07 12.00 16.52; H125 7.64 10.61 15.51; C126 5.54 13.96 16.10; H127 6.09 14.28 16.99; H128 4.50 14.25 16.23; H129 5.94 14.51 15.24; C130 4.92 11.18 17.21; H131 5.03 10.10 17.07; H132 3.85 11.40 17.27; H133 5.37 11.45 18.17"}}], "rates": {"about": "Rates are by transition-state theory, from each named method's energies on r²SCAN+rVV10's structures, with a value for each temperature. The spread is the range of the methods' logarithms. rev-vdW-DF2 and optB88-vdW are close kin, so their agreement shows little. Gases are ideal, with their translation, rigid rotation, symmetry number and spin. Calculated vibrations are r²SCAN+rVV10's harmonic ones, of the whole molecule and of the surface's light atoms that it engages. A small imaginary one counts as real, and any under 50 cm⁻¹ is raised to that. Every site is taken to cover 0.2 nm², to match the calculated one, to ignore its neighbours and to trap each molecule that strikes it while it's empty. Desorption follows from that by detailed balance. “At once” marks a constant over kT/h, about 10¹³ s⁻¹, where this theory fails and no spread is given. A reaction's rate is how fast an unreacted site is converted for good, if that were its only reaction. A product can fall back until its by-product leaves, or until a further step uses it up, which is assumed to take a second. Only the time that a site spends unreacted is counted, so a rate can exceed that step's. The rate includes the wait for a molecule, so it can't exceed the collisions, and methods that all reach that limit may still differ on the barrier. Tunnelling, other conformers and a weakly bound molecule's free gliding are left out, so the spread isn't the whole error. These are single steps on an ideal face, and not rates of growth.", "celsius": [150, 250, 350, 450], "gas_pressure_Pa": 10, "log10_collisions_with_a_site_per_second": [4.4, 4.3, 4.3, 4.3], "the_whole_molecule": {"vibrations": "calculated", "entropy_of_adsorption_J_per_mol_K_at_250_C_and_1_bar": -172, "desorption": {"log10_prefactor_per_second_at_250_C": 17.1, "arrhenius_activation_energy_eV_at_250_C": {"r²SCAN+rVV10": 0.55, "rev-vdW-DF2": 0.49, "optB88-vdW": 0.71, "HSE06-D3(BJ)": 0.6, "ωB97M-V": 0.57}, "log10_rate_constant_per_second": {"r²SCAN+rVV10": [10.6, 11.8, 12.7, "at once"], "rev-vdW-DF2": [11.2, 12.3, 13.1, "at once"], "optB88-vdW": [8.7, 10.3, 11.4, 12.1], "HSE06-D3(BJ)": [9.9, 11.3, 12.2, 12.8], "ωB97M-V": [10.3, 11.6, 12.5, 13.1], "spread": [2.5, 2.0, 1.7, null]}}, "log10_share_of_sites_taken_if_it_did_not_react": {"r²SCAN+rVV10": [-6.2, -7.5, -8.4, -9.0], "rev-vdW-DF2": [-6.8, -8.0, -8.8, -9.3], "optB88-vdW": [-4.3, -6.0, -7.1, -7.9], "HSE06-D3(BJ)": [-5.5, -6.9, -7.9, -8.6], "ωB97M-V": [-5.9, -7.3, -8.2, -8.8], "spread": [2.5, 2.0, 1.7, 1.4]}}, "reactions": [{"equation": "N–H* + SiMe₃(NMe₂) → N–SiMe₃* + HNMe₂", "vibrations": "calculated", "over_its_transition_state_from_the_bound_molecule": {"log10_prefactor_per_second_at_250_C": 10.5, "arrhenius_activation_energy_eV_at_250_C": {"r²SCAN+rVV10": 1.3, "rev-vdW-DF2": 1.26, "optB88-vdW": 1.28, "HSE06-D3(BJ)": 1.33, "ωB97M-V": 1.35}, "log10_rate_constant_per_second": {"r²SCAN+rVV10": [-5.0, -2.0, 0.0, 1.4], "rev-vdW-DF2": [-4.5, -1.7, 0.3, 1.7], "optB88-vdW": [-4.8, -1.9, 0.1, 1.5], "HSE06-D3(BJ)": [-5.4, -2.4, -0.3, 1.2], "ωB97M-V": [-5.6, -2.6, -0.5, 1.0], "spread": [1.1, 0.9, 0.8, 0.7]}}, "log10_reverse_rate_constant_per_second": {"r²SCAN+rVV10": [-7.1, -3.7, -1.5, 0.2], "rev-vdW-DF2": [-5.9, -2.8, -0.7, 0.8], "optB88-vdW": [-6.9, -3.6, -1.4, 0.3], "HSE06-D3(BJ)": [-8.1, -4.6, -2.2, -0.4], "ωB97M-V": [-8.0, -4.5, -2.1, -0.4], "spread": [2.2, 1.8, 1.5, 1.2]}, "desorption_of_its_by_product": {"log10_prefactor_per_second_at_250_C": 16.0, "arrhenius_activation_energy_eV_at_250_C": {"r²SCAN+rVV10": 0.31, "optB88-vdW": 0.39, "HSE06-D3(BJ)": 0.31, "ωB97M-V": 0.32}, "log10_rate_constant_per_second": {"r²SCAN+rVV10": [12.3, 13.0, "at once", "at once"], "rev-vdW-DF2": ["at once", "at once", "at once", "at once"], "optB88-vdW": [11.4, 12.3, 12.9, "at once"], "HSE06-D3(BJ)": [12.3, 13.0, "at once", "at once"], "ωB97M-V": [12.1, 12.9, "at once", "at once"]}}, "log10_chance_that_a_colliding_molecule_reacts_before_it_leaves": {"r²SCAN+rVV10": [-15.5, -13.9, -12.7, -11.8], "rev-vdW-DF2": [-15.7, -14.0, -12.8, -11.9], "optB88-vdW": [-13.5, -12.2, -11.3, -10.6], "HSE06-D3(BJ)": [-15.3, -13.7, -12.5, -11.7], "ωB97M-V": [-15.9, -14.2, -13.0, -12.0], "spread": [2.4, 2.0, 1.7, 1.4]}, "log10_rate_per_site_per_second": {"r²SCAN+rVV10": [-11.2, -9.5, -8.4, -7.6], "rev-vdW-DF2": [-11.3, -9.7, -8.5, -7.7], "optB88-vdW": [-9.1, -7.9, -7.0, -6.4], "HSE06-D3(BJ)": [-10.9, -9.3, -8.2, -7.4], "ωB97M-V": [-11.6, -9.8, -8.7, -7.8], "spread": [2.5, 1.9, 1.7, 1.4]}}]}, "notes_on_the_results": {"doubts": ["Its top sheet keeps the crystal's tilts. In r²SCAN+rVV10 another pattern of tilts is lower, by 9 meV for each NH₂."]}, "run_times": ["placing of the adsorbate's starts, by geometry alone: 7 s on 4 vCPUs (AMD EPYC).", "relaxations with a learned potential, and not DFT, 2 runs (142 atoms): 1 to 73 s each on one shared H100.", "anneals by molecular dynamics, and relaxations with a learned potential, and not DFT, 2 runs (132 to 142 atoms): 53 to 69 s each on one shared H100.", "search for poses with the learned potential PET-MAD-S 1.6.0 and D3 (142 atoms): 2,211 s on 16 vCPUs (AMD EPYC).", "r²SCAN+rVV10 relaxation, with the learned potential PET-MAD choosing the steps, 11 runs (120 to 142 atoms): 51 to 149 s each on 16 vCPUs (AMD EPYC, Intel Xeon).", "r²SCAN+rVV10 single point, with a search for lower electronic states, 9 runs (120 to 142 atoms): 61 to 107 s each on 16 vCPUs (AMD EPYC).", "r²SCAN+rVV10 relaxation of a molecule in the DFT code, with the learned potential PET-MAD choosing the steps, 2 runs (10 to 22 atoms): 22 to 37 s each on 8 vCPUs (AMD EPYC).", "r²SCAN+rVV10 single point of a molecule in the DFT code, with a search for lower electronic states, 2 runs (10 to 22 atoms): 16 to 38 s each on 8 vCPUs (AMD EPYC).", "search for the step's paths with the learned potential PET-MAD and D3(BJ) (142 atoms): 5,264 s on 16 vCPUs (AMD EPYC).", "first guesses at the step's saddles with the learned potential PET-MAD and D3(BJ) (142 atoms): 830 s on 16 vCPUs (AMD EPYC).", "searches for saddles and their ends with a learned potential, and not DFT, 3 runs (142 atoms): 35 to 429 s each on one shared H100.", "turning groups about their bonds, with no energies: 3 s on 4 vCPUs (AMD EPYC).", "checks of the proposed structures with the learned potential PET-MAD and D3(BJ) (142 atoms): 210 s on 8 vCPUs (Intel Xeon).", "r²SCAN+rVV10 search for saddles and their ends in the DFT code, with the learned potential PET-MAD choosing the steps (142 atoms): 1,938 s on 32 vCPUs (Intel Xeon).", "rev-vdW-DF2 single point of a molecule in the DFT code, with a search for lower electronic states, 2 runs (10 to 22 atoms): 22 to 25 s each on 8 vCPUs (AMD EPYC).", "optB88-vdW single point of a molecule in the DFT code, with a search for lower electronic states, 2 runs (10 to 22 atoms): 22 to 25 s each on 8 vCPUs (AMD EPYC).", "HSE06-D3(BJ) single point of a molecule in the DFT code, with a search for lower electronic states (22 atoms): 11 s on one H200.", "ωB97M-V single point of a molecule in the DFT code, with a search for lower electronic states (22 atoms): 17 s on one H200.", "HSE06-D3(BJ) single point of a molecule in the DFT code, with a search for lower electronic states (10 atoms): 29 s on 8 vCPUs (AMD EPYC).", "ωB97M-V single point of a molecule in the DFT code, with a search for lower electronic states (10 atoms): 78 s on 8 vCPUs (AMD EPYC).", "rev-vdW-DF2 single point, with a search for lower electronic states, 2 runs (120 to 142 atoms): 40 to 139 s each on 16 vCPUs (AMD EPYC, Intel Xeon).", "optB88-vdW single point, with a search for lower electronic states, 2 runs (120 to 142 atoms): 45 to 50 s each on 16 vCPUs (AMD EPYC).", "HSE06-D3(BJ) single point, with a search for lower electronic states, 2 runs (120 to 142 atoms): 200 to 593 s each on 16 vCPUs (AMD EPYC, Intel Xeon).", "ωB97M-V single point, with a search for lower electronic states, 2 runs (120 to 142 atoms): 593 to 622 s each on 16 vCPUs (AMD EPYC, Intel Xeon).", "rev-vdW-DF2 single points on 4 structures in the DFT code, with a search for lower electronic states (142 atoms): 956 s on 16 vCPUs (Intel Xeon).", "optB88-vdW single points on 4 structures in the DFT code, with a search for lower electronic states (142 atoms): 229 s on 16 vCPUs (AMD EPYC).", "HSE06-D3(BJ) single points on 4 structures in the DFT code, with a search for lower electronic states (142 atoms): 910 s on 16 vCPUs (AMD EPYC).", "ωB97M-V single points on 4 structures in the DFT code, with a search for lower electronic states (142 atoms): 5,271 s on 16 vCPUs (Intel Xeon).", "r²SCAN+rVV10 force constants by finite differences in the DFT code, 10 runs (120 to 142 atoms): 66 to 2,944 s each on 16 vCPUs (AMD EPYC, Intel Xeon).", "r²SCAN+rVV10 force constants by finite differences in the DFT code, 2 runs (10 to 22 atoms): 724 to 930 s each on 8 vCPUs (AMD EPYC, Intel Xeon)."]}